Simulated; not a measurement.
{"material": "amorphous Zr₅₀Pt₃₅P₁₅", "nominal_atomic_percent": {"P": 15.0, "Pt": 35.0, "Zr": 50.0}, "how_its_cells_were_made": "The learned potential PET-MAD-S 1.6 cooled 6 melts of about 100 atoms (starting temperature 2600 to 3000 K) at 29 to 32 K/ps, with its pressure corrected to DFT's, to 45% of their starting temperature, and then to 300 K in a few ps. VASP, in r²SCAN at one k-point, without spin, then relaxed each glass's atoms and volume at 0 K. So fast a quench leaves more disorder than a real glass has, and the composition may really crystallise or unmix.", "cell": "Number 6 of 6. One cell's values scatter about the glass's.", "atoms_in_the_cell": {"P": 16, "Pt": 36, "Zr": 52}, "structure": {"method": "A learned potential's quench, relaxed in r²SCAN by VASP.", "cubic_cell_side_angstrom": 12.55, "positions_angstrom": {"P": [[2.52, 8.25, 4.32], [8.55, 8.15, 5.96], [11.17, 6.77, 2.67], [12.27, 1.07, 9.71], [10.7, 6.03, 9.87], [12.03, 0.12, 5.17], [8.32, 5.68, 0.59], [9.27, 4.49, 5.16], [2.2, 5.72, 1.49], [11.97, 10.53, 10.98], [2.39, 8.9, 9.59], [4.51, 9.22, 12.47], [0.39, 7.99, 12.37], [3.51, 11.85, 10.34], [11.7, 3.66, 0.5], [3.66, 2.48, 8.42]], "Pt": [[11.62, 3.25, 7.33], [8.93, 8.08, 12.39], [4.26, 5.31, 6.23], [4.36, 4.83, 0.9], [7.94, 0.76, 8.56], [12.13, 5.96, 7.86], [3.94, 10.45, 4.82], [4.24, 2.31, 12.13], [9.51, 0.19, 5.11], [1.33, 5.19, 10.38], [5.63, 1.63, 7.21], [6.93, 11.53, 10.77], [5.34, 10.1, 7.18], [2.13, 0.85, 0.63], [12.35, 8.46, 6.86], [7.48, 8.6, 10.13], [6.08, 7.53, 3.0], [7.9, 3.38, 9.66], [2.68, 3.6, 3.02], [5.42, 6.56, 10.01], [5.82, 3.18, 4.55], [4.67, 7.92, 5.54], [0.85, 3.76, 5.23], [8.71, 10.59, 2.92], [9.48, 3.61, 12.19], [10.72, 2.03, 1.95], [10.86, 10.32, 8.57], [9.44, 12.15, 0.6], [6.13, 11.71, 2.57], [3.36, 12.13, 2.73], [2.47, 0.11, 5.4], [0.32, 11.16, 6.77], [6.72, 0.96, 0.37], [11.19, 9.11, 3.46], [0.82, 11.31, 1.71], [7.26, 12.07, 6.17]], "Zr": [[5.96, 7.01, 0.24], [10.33, 10.18, 5.76], [6.78, 9.74, 4.68], [0.12, 4.66, 2.74], [4.08, 9.33, 2.41], [2.82, 7.16, 11.84], [4.66, 2.01, 2.22], [0.04, 7.97, 9.83], [8.16, 1.14, 2.69], [6.47, 7.6, 7.66], [1.04, 10.41, 4.23], [7.79, 10.57, 8.23], [0.93, 1.31, 7.26], [6.0, 4.27, 8.01], [11.59, 3.59, 10.28], [8.78, 1.25, 11.12], [9.7, 7.89, 8.3], [2.59, 9.38, 6.97], [5.58, 1.33, 10.03], [1.12, 11.25, 9.27], [1.21, 1.31, 3.27], [9.4, 10.41, 10.86], [4.51, 11.94, 0.2], [3.93, 4.39, 10.42], [6.68, 3.64, 12.21], [4.9, 9.6, 9.88], [3.37, 2.81, 5.61], [3.76, 12.28, 7.79], [5.21, 0.27, 4.79], [8.73, 7.77, 2.57], [7.11, 5.98, 5.22], [3.2, 6.72, 8.39], [10.45, 0.57, 7.8], [9.68, 4.59, 2.58], [10.98, 2.5, 4.77], [11.05, 6.23, 12.53], [11.05, 9.62, 0.76], [7.95, 2.39, 6.01], [10.76, 6.64, 5.3], [0.99, 7.84, 2.28], [1.46, 6.4, 5.86], [3.88, 6.06, 3.56], [6.7, 4.72, 2.55], [12.06, 0.33, 12.31], [2.18, 1.54, 10.38], [1.68, 3.58, 0.13], [11.03, 12.03, 2.88], [9.46, 4.71, 7.77], [1.91, 10.13, 12.06], [7.17, 10.1, 0.62], [8.15, 5.96, 10.46], [1.73, 4.14, 7.96]]}}, "density": {"method": "The volume that VASP's r²SCAN gave after the learned potential's quench.", "known_error": "Against 31 measured amorphous metals it was 3% high on average, and its root-mean-square error in a change was 9%.", "g_per_cm3": 10.3}, "resistivity": {"method": "Calculated by the Kubo–Greenwood formula, in r²SCAN without spin, by our plane-wave PAW DFT code, at 500 eV on a shifted 3×3×3 mesh. The formula's delta function is broadened to a half-width of 0.1 eV at 1/e of its height. The conductivity is averaged over the axes. The structure is VASP's relaxed one, with no thermal motion, so the temperature enters only by the Fermi function. Spin–orbit coupling, localisation beyond the cell, and a real sample's impurities, voids and surfaces are left out.", "known_error": "It narrowly missed our bar on 93 measured amorphous metals with under 40% of Mn, Fe and Co. It was about 10% low on average, and the root-mean-square error of the logarithm was 26% (32% among films), against 53% for one constant. By a split made afterwards, the 71 that are based on transition metals give 21% against 28%, with 83% of clearly different pairs in the right order, where our bar is 85%. All ten that measure over 300 µΩ cm came out at 0.4 to 0.7 of that. Only one of the 93 held nitrogen, and none was a boride or phosphide of an early transition metal.", "cautions": ["Some of these results are doubtful; see the notes after them."], "at_300_k_microohm_cm": 204.0, "at_other_broadenings_microohm_cm": {"0.05 eV": 201.0, "0.2 eV": 198.0, "0.4 eV": 195.0}, "notes_on_the_results": {"cautions": ["In this cell, the program found no broadening at which the conductivity is level at 300 K.", "The ten checked alloys that were calculated at over 200 µΩ cm came out at 0.5 to 1.4 of their measured values, and mostly too low."]}}, "density_of_states": {"method": "Our sums over the same levels, in r²SCAN without spin, by our plane-wave PAW DFT code, each broadened by exp(−x²/s²) with s = 0.15 eV, and counting both spins.", "known_error": "It wasn't checked against measurements. A measured Sommerfeld coefficient is larger than the bare one, by the electrons' coupling to vibrations and spins.", "at_the_fermi_level_per_ev_and_atom": 0.65}, "run_times": ["r²SCAN ground state and Kubo–Greenwood sums in our DFT code (104 atoms): 410 s on 16 vCPUs (AMD EPYC)."]}